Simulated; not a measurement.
{"compound": "Al2(StBu)6", "formula": "C24H54Al2S6", "g_per_mol": 589.0, "ligands_with_charges_guessed_from_their_bond_lengths": {"StBu": "CC(C)(C)[S-], bound 4 by 1 S, 2 by 1 S to 2 metal atoms"}, "crystal": "The start is a measured structure (at 223 K, Sherrika Daniel and David M. Hoffman, 2002, doi:10.1021/ic011257g; COD 4318237). Some of its sites were disordered, and only one of each was kept. As it's used here, it's in P-1 and is made of molecules, with 1 C24H54Al2S6 in a primitive cell.", "method": "Plane-wave PAW DFT in VASP 6.6.1, at 520 eV, without spin–orbit coupling. rev-vdW-DF2 relaxed the crystal, with its cell and in its starting symmetry unless a mode at Γ proved clearly unstable, and the free molecule. r²SCAN-D4, r²SCAN+rVV10 and, in all but the dearest crystals, PBE0-D4 are single points on those structures. The compound is taken to stay this crystal and to evaporate whole: melting, other crystal forms, the loss of a ligand and decomposition weren't calculated, so a value doesn't show that it can be sublimed. Each molecule is in a cube that keeps it over 9 Å from its images, with a dipole correction. The crystal's k-mesh is 2×2×2 for its energies, in a primitive cell of 9.8×9.8×10.0 Å. PBE0's exact exchange is cut off at 7 Å in both phases. No other size of molecule was tried in the vapour. Its vibrations weren't calculated, so it has no vapour pressure, and the crystal's stability is untested.", "known_errors": ["In a check against measurements, rev-vdW-DF2 met our marks for enthalpies and temperatures, but missed our mark for changes between like compounds. They're mostly halides, carbonyls, cyclopentadienyls and β-diketonates, with no amide or alkoxide. Some vibrations, single points and gases' shapes were redone after its first scores.", "On 69 measured crystals the enthalpy's mean error was 13% in rev-vdW-DF2, 13% in r²SCAN-D4, 19% in r²SCAN+rVV10 and 11% in PBE0-D4, with biases of +8%, +3%, +17% and +3%. Part of that is the measurements', as two of one compound differ by 13% on average, in the 39 that have several. In rev-vdW-DF2 the change between 92 like pairs was off by 14 kJ/mol (81% of its mean size), with the right sign in 40 of the 53 changes of 10 kJ/mol or more.", "On 29, the kelvins at which a measured pressure is reached were off by 8%, 12%, 8% and 12%, in that order of methods, and the pressures by a mean 1.0, 1.6, 1.0 and 1.7 powers of ten. For the 16 metal-organics, hypothetical packings included, log10 of the calculated pressure over the measured one averaged +1.2, +1.9, +0.1 and +2.4, and 9 M(acac)3's entropies of sublimation were 12 to 20% too high, which r²SCAN+rVV10's high enthalpies offset.", "Hypothetical packings were off by 24% in 25 enthalpies and 15% in 6 temperatures, in rev-vdW-DF2. The worst temperature, ZrBr4's, was off by -44%.", "A second DFT program, our DFT code, repeated 44 early crystals' static energies on the same structures. It differed by a mean 1.5% in r²SCAN+rVV10, but was always lower in rev-vdW-DF2: by 4 to 7% for compounds with carbon, and by up to 18% for halides.", "In small crystals, 680 eV (six tested) or finer grids (five) moved the static energies by 0.6% at most. Another 3 Å on the least vacuum and the mesh's least repeat (eleven) moved them by up to 0.3%, or 2% in SbI3. A larger cell for the vibrations moved six crystals' entropies by up to 1.6%, and their lowest optical modes by up to 7%, but in 39 whose first cell had forces of over 0.04 eV/Å it moved the entropy by up to 6%, and in 17 of those a low mode by 10 to 58%. ", "For a random 30 early molecules of over 35 atoms, a longer search of the gas's shapes, from another seed, gained at most 0.6 kJ/mol (0.3% of the static energy). "], "spin": {"net_unpaired_electrons": "0", "about": "No other spin of the crystal's own molecule was calculated. The monomer's spin was chosen separately."}, "sublimation": [{"change": "Al2(StBu)6, crystal → Al2(StBu)6, gas", "static_energy_kJ_per_mol": {"rev-vdW-DF2": 182.9, "r²SCAN-D4": 154.2, "r²SCAN+rVV10": 181.7, "PBE0-D4": 147.0, "range": "35.9 kJ/mol, 22% of their mean size"}, "enthalpy_at_298_K_kJ_per_mol_guessed_as_2RT_less": {"rev-vdW-DF2": 178.0, "r²SCAN-D4": 149.2, "r²SCAN+rVV10": 176.8, "PBE0-D4": 142.0, "range": "36.0 kJ/mol, 22% of their mean size"}}, {"change": "1/2 Al2(StBu)6, crystal → AlC12H27S3 (the monomer), gas", "static_energy_kJ_per_mol": {"rev-vdW-DF2": 172.6, "r²SCAN-D4": 161.0, "r²SCAN+rVV10": 176.2, "PBE0-D4": 162.4, "range": "15.2 kJ/mol, 9% of their mean size"}, "enthalpy_at_298_K_kJ_per_mol_guessed_as_2RT_less": {"rev-vdW-DF2": 167.6, "r²SCAN-D4": 156.1, "r²SCAN+rVV10": 171.3, "PBE0-D4": 157.5, "range": "15.2 kJ/mol, 9% of their mean size"}}], "parts_of_the_first_static_energy_kJ_per_mol": {"parting_the_rigid_molecules_in_rev-vdW-DF2": 195.8, "their_relaxing_in_the_gas_in_rev-vdW-DF2": -12.8, "the_D4_term_of_r²SCAN-D4": 112.2, "the_D4_term_of_PBE0-D4": 172.2}, "in_rev-vdW-DF2": {"mean_bonds_Å": {"measured": {"Al–S": 2.278}, "relaxed_crystal": {"Al–S": 2.295}, "gas": {"Al–S": 2.294}}, "crystal": {"density_g_per_cm3": 1.189, "short_contacts_between_molecules_Å": {"S···H": 2.79, "H···H": 2.11, "C···H": 2.78}, "space_group": "P-1", "hall_symbol": "-P 1", "cell_Å_and_degrees": [9.773, 9.831, 9.976, 82.676, 62.384, 75.579], "fractional_sites": "S 0.9034 0.4298 0.3071; S 0.6179 0.2467 0.2577; S 0.4995 0.6238 0.3677; Al 0.6613 0.4015 0.3704; C 0.1824 0.2891 0.3026; C 0.0075 0.1348 0.3169; C 0.9411 0.2703 0.5453; C 0.7162 0.4297 0.0060; C 0.6322 0.2159 0.9855; C 0.8937 0.1924 0.9862; C 0.6902 0.7755 0.1356; C 0.4491 0.9106 0.3476; C 0.6913 0.7933 0.3831; C 0.0116 0.2709 0.3727; C 0.7226 0.2742 0.0475; C 0.5898 0.7854 0.3070; H 0.2332 0.2958 0.1784; H 0.2550 0.1978 0.3334; H 0.1909 0.3839 0.3440; H 0.0606 0.1338 0.1926; H 0.0762 0.0449 0.3543; H 0.8862 0.1188 0.3616; H 0.9461 0.3676 0.5851; H 0.8171 0.2600 0.5991; H 0.0099 0.1808 0.5829; H 0.7882 0.4719 0.0422; H 0.5939 0.4919 0.0574; H 0.7664 0.4430 0.8819; H 0.6869 0.2279 0.8611; H 0.6339 0.1035 0.0143; H 0.5082 0.2737 0.0318; H 0.9534 0.2018 0.8614; H 0.8991 0.0804 0.0175; H 0.9586 0.2339 0.0312; H 0.6200 0.7685 0.0779; H 0.7914 0.6850 0.1041; H 0.7376 0.8717 0.0951; H 0.3760 0.9050 0.2920; H 0.4947 0.0077 0.3089; H 0.3744 0.9172 0.4708; H 0.6231 0.7975 0.5068; H 0.7371 0.8905 0.3424; H 0.7924 0.7031 0.3540"}, "gas": {"Al2(StBu)6": {"search": "The learned potential OrbMol-v2 relaxed 40 shaken starts, with any groups turned, and no other isomer tried. DFT relaxed the shape that it has in the crystal's start, and the potential's lowest. The second ended lower, by 7.0 kJ/mol.", "ligand_atoms_at_bonding_distance": "Al has 4 S (×2)", "dipole_D": 0.74, "structure_Å": "S 1.628 -0.094 2.537; S -0.883 2.851 2.014; S -1.497 -0.632 -3.233; S 1.261 -2.404 -1.130; S -1.527 -0.619 0.630; S 0.748 1.226 -0.923; Al 0.093 0.969 1.330; Al -0.301 -0.849 -1.364; C 3.341 2.037 1.762; C 3.847 -0.260 0.871; C 4.206 0.257 3.303; C -1.291 1.840 4.607; C -1.586 4.296 4.178; C 0.720 3.304 4.277; C -3.328 -2.084 -4.615; C -2.359 -3.246 -2.618; C -4.012 -1.365 -2.308; C 1.437 -3.254 -3.788; C 2.503 -1.039 -3.272; C 3.529 -3.154 -2.398; C -1.818 -1.551 3.197; C -3.098 -2.736 1.390; C -0.615 -3.109 1.632; C 0.272 2.575 -3.254; C 0.634 3.953 -1.184; C -1.567 2.756 -1.537; C 3.340 0.540 2.072; C -0.733 3.059 3.874; C -2.866 -1.911 -3.164; C 2.215 -2.447 -2.747; C -1.757 -2.110 1.776; C -0.059 2.721 -1.767; H 2.727 2.270 0.879; H 4.374 2.358 1.541; H 2.974 2.629 2.612; H 3.833 -1.340 1.079; H 3.225 -0.085 -0.018; H 4.885 0.042 0.639; H 3.853 0.826 4.177; H 4.195 -0.813 3.559; H 5.249 0.551 3.093; H -0.663 0.955 4.430; H -2.320 1.620 4.286; H -1.299 2.034 5.694; H -1.552 4.506 5.261; H -1.207 5.180 3.643; H -2.635 4.137 3.887; H 0.770 3.532 5.357; H 1.147 4.154 3.724; H 1.331 2.409 4.087; H -2.515 -2.472 -5.246; H -4.170 -2.796 -4.652; H -3.668 -1.127 -5.038; H -1.544 -3.649 -3.235; H -3.185 -3.979 -2.608; H -1.981 -3.154 -1.588; H -4.383 -0.412 -2.715; H -3.691 -1.188 -1.271; H -4.848 -2.087 -2.296; H 1.199 -4.260 -3.409; H 0.499 -2.745 -4.056; H 2.044 -3.362 -4.705; H 3.020 -0.426 -2.519; H 1.576 -0.523 -3.571; H 3.146 -1.106 -4.167; H 4.147 -3.256 -3.307; H 4.100 -2.581 -1.651; H 3.342 -4.160 -1.992; H -2.582 -0.765 3.294; H -0.844 -1.146 3.509; H -2.077 -2.370 3.890; H -3.923 -2.014 1.487; H -3.300 -3.586 2.063; H -3.087 -3.118 0.359; H -0.581 -3.549 0.626; H -0.771 -3.926 2.358; H 0.358 -2.641 1.841; H 1.358 2.504 -3.418; H -0.216 1.694 -3.696; H -0.098 3.468 -3.785; H 1.722 3.916 -1.353; H 0.240 4.851 -1.691; H 0.442 4.055 -0.106; H -1.816 2.863 -0.471; H -1.982 3.630 -2.068; H -2.052 1.852 -1.935"}, "AlC12H27S3 (the monomer)": {"search": "The learned potential OrbMol-v2 relaxed 40 shaken starts, with its groups turned and its ligands swung about the metal. DFT relaxed the shape that it has in the crystal's start, and the potential's lowest. They ended within 0.3 kJ/mol.", "net_unpaired_electrons": 0, "ligand_atoms_at_bonding_distance": "Al has 3 S", "dipole_D": 0.02, "structure_Å": "S -1.413 -1.676 0.131; S -0.284 1.559 -1.520; S 1.697 0.117 1.389; Al 0.000 0.000 0.000; C 0.481 -3.423 1.242; C -1.962 -3.938 1.495; C -0.937 -2.100 2.864; C -1.641 -0.152 -3.282; C -1.884 2.333 -3.550; C -3.060 1.171 -1.661; C 3.846 1.606 2.055; C 1.869 2.913 1.229; C 3.287 1.591 -0.392; C -0.901 -2.832 1.522; C -1.812 1.177 -2.545; C 2.713 1.655 1.023; H 0.503 -3.930 0.267; H 0.727 -4.164 2.023; H 1.265 -2.651 1.252; H -1.967 -4.464 0.529; H -1.740 -4.672 2.288; H -2.968 -3.530 1.674; H -0.187 -1.297 2.911; H -1.929 -1.663 3.047; H -0.719 -2.816 3.676; H -0.731 -0.144 -3.901; H -2.509 -0.316 -3.945; H -1.583 -1.001 -2.586; H -2.762 2.191 -4.203; H -1.987 3.301 -3.038; H -0.985 2.367 -4.183; H -3.955 1.032 -2.293; H -3.163 2.123 -1.120; H -3.035 0.353 -0.926; H 3.452 1.630 3.082; H 4.454 0.696 1.937; H 4.502 2.481 1.915; H 1.445 2.941 2.244; H 2.505 3.806 1.096; H 1.044 2.975 0.504; H 2.496 1.621 -1.155; H 3.951 2.458 -0.557; H 3.877 0.673 -0.536"}}}, "run_times": ["r²SCAN single point on a molecule, to choose its spin, in VASP (86 atoms): 57 s on 32 vCPUs (AMD EPYC).", "rev-vdW-DF2 relaxation of a crystal and its cell in VASP (86 atoms): 1,028 s on 16 vCPUs (AMD EPYC).", "single points on a crystal, up to r²SCAN+rVV10, in VASP (86 atoms): 575 s on 16 vCPUs (AMD EPYC).", "single points on a crystal, up to PBE0, in VASP (86 atoms): 2,367 s on 16 vCPUs (AMD EPYC).", "rev-vdW-DF2 single point on a molecule in its crystal's shape, in VASP (86 atoms): 169 s on 32 vCPUs (AMD EPYC).", "a search of a molecule's shapes, with the learned potential OrbMol-v2, 3 runs (43 to 86 atoms): 158 to 378 s each on 8 vCPUs (AMD EPYC).", "rev-vdW-DF2 relaxation of a molecule in VASP, 2 runs (86 atoms): 536 to 868 s each on 32 vCPUs (AMD EPYC).", "single points on a molecule, up to r²SCAN+rVV10, in VASP (86 atoms): 488 s on 32 vCPUs (AMD EPYC).", "single points on a molecule, up to PBE0, in VASP (86 atoms): 351 s on 32 vCPUs (AMD EPYC).", "r²SCAN single point on a molecule, to choose its spin, in VASP (43 atoms): 72 s on 16 vCPUs (AMD EPYC).", "rev-vdW-DF2 relaxation of a molecule in VASP, 2 runs (43 atoms): 513 to 1,293 s each on 16 vCPUs (AMD EPYC).", "single points on a molecule, up to r²SCAN+rVV10, in VASP (43 atoms): 318 s on 16 vCPUs (Intel Xeon).", "single points on a molecule, up to PBE0, in VASP (43 atoms): 336 s on 16 vCPUs (Intel Xeon)."]}